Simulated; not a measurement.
{"material": "amorphous La₀.₉Tm₀.₁O₁.₅ on 4H-SiC", "family": "amorphous insulators on GaN and silicon carbide", "design": {"channel": "4H-SiC", "host": "La", "guest": "Tm", "share": 0.1, "nitrogen": 0}, "what": "one cell of amorphous La₀.₉Tm₀.₁O₁.₅", "formula": "La34Tm4O57", "method": "Quenched from the melt with the learned potential PET-MAD, which also gave the vibrations, and relaxed with its cell in r²SCAN (our DFT code). The gap with vibrations is from one snapshot, so its difference from the gap at rest is noisy. A gap is at Γ. It passes over one filled level for every 20 anions, and up to as many empty ones that are spread over fewer than ten atoms. The optical permittivity is from r²SCAN in VASP.", "check_against_measurements": {"summary": "Barriers for holes were compared with 18 photoemission values from three groups, mostly of simple oxides on GaN. A change of insulator within one group's values was 0.63 eV off, against 1.03 eV for predicting no change, but among the metal oxides alone it was hardly better than predicting no change. Barriers for electrons failed the same check (1.6 eV off, no better than no change), and oxynitrides, the interface's own dipole and the other properties are unchecked.", "properties": {"barrier for holes": {"bar": "missed, with an error in a change of 0.63 eV, where 0.5 was allowed and predicting no change gives 1.03", "least_change_taken_as_resolved": "0.65 eV"}}, "failed": {"barrier for electrons": "an error in a change of 1.63 eV, against a bar of 0.50 and 1.60 for predicting no change"}}, "known_limit": "Against 12 measured cases on GaN and SiC, ten of this method's conduction edges were within about 0.8 eV, as often high as low. MgO's was about 3 eV too low, and that of an oxide of Al and Ti 1.5 eV too high. So a change in the barrier for electrons between insulators was no better than predicting none. Where our DFT code holds a lanthanide's 4f shell in the core, it uses pslibrary's PAW files with an added f projector. That projector was set by agreement with VASP, so a repeat in VASP isn't wholly independent.", "caveats": ["The learned potential treated Tm as Lu. DFT has Tm with its 4f shell in the core, so the edges leave out any 4f levels.", "By our own rule, a cell is partly crystallised if its cations' strongest Bragg peak is over half a perfect crystal's. Glassy ones have 0.15 to 0.4 of it, and some lie between.", "The hybrid's gaps of these glasses can miss those of real films by about 2 eV either way. Silica's is 9.9 eV against a measured 8.9 (Afanas'ev and Stesmans, 2000), and MgO's barriers on GaN are 2.3 eV for holes and 0.1 for electrons, against a measured 1.2 and 2.8 (Supardan and colleagues, 2019)."], "quench_ps": 13.8, "partly_crystallised": false, "density_g_cm3": 6.118, "optical_permittivity_zz": 4.055, "gap_ev": {"r2scan": 3.597, "hse06": 4.569, "dielectric_dependent_pbe0": 5.276, "dielectric_dependent_pbe0_with_vibrations": 5.085}, "cations": {"La": {"anions_around": 5.912, "median_bond_angstrom": 2.447}, "Tm": {"anions_around": 5.5, "median_bond_angstrom": 2.213}}, "largest_force_left_ev_angstrom": 0.05, "structure_from_learned_potential": {"lattice_angstrom": [[11.948, 0.0, 0.0], [0.0, 11.948, 0.0], [0.0, 0.0, 11.948]], "sites_fractional": [["O", 0.1698, 0.1991, 0.5144], ["La", 0.6419, 0.696, 0.7108], ["Tm", 0.7271, 0.8187, 0.458], ["O", 0.3768, 0.0142, 0.9701], ["La", 0.4393, 0.8756, 0.4635], ["Tm", 0.0393, 0.3118, 0.4372], ["O", 0.2625, 0.4993, 0.6126], ["O", 0.5903, 0.5212, 0.9365], ["La", 0.9021, 0.5201, 0.7404], ["O", 0.6675, 0.2665, 0.3655], ["La", 0.0283, 0.0199, 0.9787], ["La", 0.7938, 0.5562, 0.014], ["La", 0.2918, 0.1944, 0.9246], ["O", 0.9336, 0.2162, 0.3317], ["O", 0.8408, 0.9211, 0.1104], ["La", 0.0246, 0.5282, 0.2254], ["O", 0.7874, 0.6976, 0.5841], ["La", 0.9692, 0.8354, 0.2314], ["La", 0.6127, 0.9991, 0.7307], ["O", 0.6775, 0.2528, 0.0622], ["O", 0.3637, 0.6754, 0.4517], ["O", 0.0404, 0.3762, 0.7476], ["O", 0.082, 0.6955, 0.3344], ["O", 0.5016, 0.5595, 0.6862], ["La", 0.4896, 0.2053, 0.3274], ["O", 0.3916, 0.0768, 0.4547], ["La", 0.3635, 0.2022, 0.606], ["La", 0.9321, 0.6457, 0.4654], ["La", 0.7745, 0.8451, 0.9366], ["O", 0.7894, 0.7027, 0.3264], ["O", 0.6901, 0.1854, 0.7136], ["Tm", 0.0624, 0.1717, 0.2118], ["O", 0.2104, 0.3627, 0.9792], ["La", 0.6614, 0.9143, 0.2067], ["La", 0.2764, 0.6989, 0.271], ["O", 0.5764, 0.796, 0.3419], ["La", 0.8987, 0.0566, 0.4447], ["O", 0.6427, 0.7273, 0.0954], ["O", 0.0317, 0.0082, 0.5953], ["La", 0.2962, 0.3998, 0.1804], ["O", 0.9217, 0.2334, 0.5571], ["O", 0.3847, 0.3694, 0.3615], ["O", 0.4567, 0.5349, 0.1455], ["O", 0.9497, 0.6754, 0.1039], ["La", 0.422, 0.4905, 0.5138], ["La", 0.7756, 0.2059, 0.8882], ["O", 0.8242, 0.4017, 0.8874], ["O", 0.9122, 0.4266, 0.1111], ["O", 0.9575, 0.1657, 0.8592], ["O", 0.2478, 0.7189, 0.8123], ["O", 0.0372, 0.5425, 0.8976], ["La", 0.0656, 0.1817, 0.6962], ["O", 0.2514, 0.2706, 0.7524], ["La", 0.1872, 0.0051, 0.4631], ["La", 0.6168, 0.6197, 0.2566], ["O", 0.17, 0.0486, 0.8373], ["O", 0.2802, 0.8796, 0.599], ["O", 0.5131, 0.3248, 0.5902], ["O", 0.9554, 0.4627, 0.407], ["O", 0.7331, 0.979, 0.3706], ["O", 0.5569, 0.811, 0.8503], ["O", 0.9068, 0.8573, 0.4694], ["O", 0.4234, 0.0611, 0.7254], ["La", 0.7301, 0.2938, 0.552], ["La", 0.5778, 0.4049, 0.7718], ["O", 0.0321, 0.6695, 0.6389], ["La", 0.2039, 0.459, 0.7952], ["La", 0.0974, 0.7089, 0.9728], ["La", 0.2252, 0.6925, 0.6155], ["O", 0.5943, 0.855, 0.5838], ["La", 0.3115, 0.9211, 0.801], ["O", 0.0538, 0.0193, 0.3144], ["O", 0.7761, 0.8943, 0.7442], ["O", 0.2856, 0.8864, 0.3287], ["La", 0.0089, 0.3441, 0.9651], ["O", 0.7939, 0.6605, 0.8451], ["O", 0.1247, 0.3326, 0.2668], ["La", 0.4781, 0.6862, 0.9869], ["O", 0.4904, 0.2873, 0.912], ["O", 0.6802, 0.0297, 0.9238], ["O", 0.1933, 0.5701, 0.1475], ["Tm", 0.5523, 0.3968, 0.0614], ["O", 0.359, 0.7784, 0.1067], ["O", 0.179, 0.1174, 0.0842], ["La", 0.2957, 0.9592, 0.1428], ["O", 0.977, 0.8518, 0.8842], ["O", 0.5091, 0.0363, 0.1999], ["La", 0.5358, 0.1188, 0.0243], ["O", 0.9411, 0.1892, 0.0877], ["O", 0.6878, 0.4668, 0.1646], ["La", 0.9469, 0.8502, 0.6807], ["O", 0.4402, 0.2701, 0.1415], ["O", 0.7371, 0.4503, 0.6571], ["La", 0.7951, 0.2964, 0.2095], ["O", 0.116, 0.8712, 0.0975]]}, "structure_after_r2scan": {"lattice_angstrom": [[12.013, -0.131, -0.14], [-0.131, 11.931, 0.044], [-0.14, 0.044, 11.953]], "sites_fractional": [["O", 0.1699, 0.1962, 0.516], ["La", 0.642, 0.7032, 0.718], ["Tm", 0.7224, 0.8111, 0.4564], ["O", 0.375, 0.0143, 0.9735], ["La", 0.4417, 0.8799, 0.4643], ["Tm", 0.0405, 0.3096, 0.4365], ["O", 0.2651, 0.5033, 0.6116], ["O", 0.5871, 0.5245, 0.9283], ["La", 0.9016, 0.524, 0.7423], ["O", 0.6679, 0.2648, 0.3644], ["La", 0.0441, 0.0208, 0.9712], ["La", 0.7901, 0.5551, 0.0156], ["La", 0.2954, 0.1998, 0.9254], ["O", 0.9326, 0.215, 0.3272], ["O", 0.8351, 0.9178, 0.1293], ["La", 0.0239, 0.5281, 0.228], ["O", 0.7979, 0.7145, 0.5991], ["La", 0.9811, 0.8378, 0.2339], ["La", 0.6159, 0.9979, 0.7359], ["O", 0.6745, 0.2524, 0.0641], ["O", 0.3627, 0.6793, 0.4533], ["O", 0.0376, 0.3769, 0.744], ["O", 0.0812, 0.6903, 0.3386], ["O", 0.5187, 0.5575, 0.6765], ["La", 0.4876, 0.2131, 0.3239], ["O", 0.3913, 0.0833, 0.4524], ["La", 0.3676, 0.1998, 0.6121], ["La", 0.9267, 0.6422, 0.4675], ["La", 0.7865, 0.8446, 0.9518], ["O", 0.7607, 0.6641, 0.3561], ["O", 0.6925, 0.1886, 0.7225], ["Tm", 0.0596, 0.174, 0.2084], ["O", 0.2092, 0.3652, 0.9762], ["La", 0.6536, 0.919, 0.2093], ["La", 0.2754, 0.7027, 0.2725], ["O", 0.571, 0.796, 0.3389], ["La", 0.8978, 0.0503, 0.4366], ["O", 0.6423, 0.7312, 0.0922], ["O", 0.0253, 0.9988, 0.5919], ["La", 0.2941, 0.404, 0.1734], ["O", 0.9224, 0.2253, 0.5519], ["O", 0.3974, 0.3868, 0.3482], ["O", 0.449, 0.5319, 0.1262], ["O", 0.9452, 0.6775, 0.1055], ["La", 0.4247, 0.4945, 0.5151], ["La", 0.7835, 0.199, 0.8996], ["O", 0.8153, 0.4004, 0.884], ["O", 0.9097, 0.4265, 0.1102], ["O", 0.9636, 0.1638, 0.8577], ["O", 0.2508, 0.7124, 0.8173], ["O", 0.0341, 0.5415, 0.9004], ["La", 0.0652, 0.1792, 0.6943], ["O", 0.2513, 0.2734, 0.7507], ["La", 0.1869, 0.0043, 0.4667], ["La", 0.6039, 0.6156, 0.2535], ["O", 0.176, 0.0464, 0.8343], ["O", 0.2854, 0.8805, 0.6001], ["O", 0.5132, 0.324, 0.5873], ["O", 0.9598, 0.4612, 0.4079], ["O", 0.7229, 0.9793, 0.3798], ["O", 0.5278, 0.8192, 0.837], ["O", 0.9051, 0.8465, 0.4345], ["O", 0.4304, 0.0601, 0.7294], ["La", 0.7354, 0.2876, 0.5518], ["La", 0.5925, 0.4021, 0.7682], ["O", 0.0329, 0.6685, 0.6408], ["La", 0.2025, 0.4593, 0.7902], ["La", 0.1023, 0.7054, 0.978], ["La", 0.225, 0.6935, 0.6145], ["O", 0.5972, 0.855, 0.5841], ["La", 0.325, 0.9141, 0.8061], ["O", 0.057, 0.022, 0.3127], ["O", 0.7765, 0.8966, 0.7596], ["O", 0.2819, 0.888, 0.3323], ["La", 0.0094, 0.3489, 0.9645], ["O", 0.7936, 0.6636, 0.8497], ["O", 0.1234, 0.3362, 0.2659], ["La", 0.4733, 0.6882, 0.9856], ["O", 0.4918, 0.2869, 0.9038], ["O", 0.6818, 0.0238, 0.935], ["O", 0.1879, 0.5758, 0.1442], ["Tm", 0.5475, 0.396, 0.0528], ["O", 0.3662, 0.783, 0.1139], ["O", 0.1811, 0.1226, 0.0853], ["La", 0.3021, 0.9656, 0.1479], ["O", 0.9808, 0.8485, 0.8887], ["O", 0.5052, 0.0435, 0.1992], ["La", 0.5361, 0.118, 0.0191], ["O", 0.937, 0.1897, 0.0821], ["O", 0.681, 0.467, 0.1622], ["La", 0.9408, 0.8435, 0.6886], ["O", 0.4296, 0.27, 0.1301], ["O", 0.7479, 0.449, 0.6443], ["La", 0.7923, 0.3005, 0.2113], ["O", 0.1248, 0.8704, 0.0987]]}, "run_times": ["r²SCAN and HSE06 on the channel's crystal in our DFT code (8 atoms): 8 s on 16 vCPUs (Intel Xeon).", "melt, quench and vibrations of the glass with PET-MAD, 6 runs (95 atoms): 990 to 1,668 s each on 4 vCPUs (AMD EPYC, Intel Xeon).", "r²SCAN relaxation of the glass in our DFT code, 6 runs (95 atoms): 172 to 1,456 s each on 16 vCPUs (AMD EPYC, Intel Xeon).", "levels of the glass in our DFT code, once with HSE06 and twice with dielectric-dependent PBE0, 6 runs (95 atoms): 275 to 495 s each on 16 vCPUs (AMD EPYC, Intel Xeon).", "melt and quench of the insulator on the channel with PET-MAD, 10 runs (265 atoms): 951 to 2,254 s each on 16 vCPUs (AMD EPYC, Intel Xeon).", "r²SCAN relaxation of the stack in our DFT code, 10 runs (361 atoms): 263 to 1,034 s each on 16 vCPUs (AMD EPYC, Intel Xeon)."]}